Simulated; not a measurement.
{"formula": "Ba3Sr5Mo8O24", "space_group": "P222", "property": "band gap", "method": {"name": "HSE06, without phonons or spin–orbit coupling", "program": "dft", "known_error": "In our one test on a magnet of a 4d or 5d metal HSE06's gap was about 2 eV wider than the measured one, and in 44 magnetic insulators of 3d metals it missed by 0.7 eV on average."}, "notes": ["Whether the gap is direct is left open, since the calculated cell is nearly 4 copies of a smaller one, whose bands it folds together.", "An atomic sphere holds only a third to three quarters of a 4d or 5d ion's spin.", "The remaining notes are on the crystal's structure and ground state.", "The gap in r²SCAN+U may be too narrow, but a U on Mo or W can also open a gap in a crystal that is really a metal.", "r²SCAN+U can choose the wrong magnetic order, or give one to a crystal that really has none.", "With a U, an order of the d orbitals can distort a crystal far more than it really does."], "caution": "Some of these results are doubtful; see the notes after them.", "structure": {"cell": {"a": 7.925, "b": 8.153, "c": 8.157}, "sites": [["Ba", "1a", 0, 0, 0], ["Ba", "1b", 0.5, 0, 0], ["Ba", "1c", 0, 0.5, 0], ["Sr", "1d", 0, 0, 0.5], ["Sr", "1e", 0.5, 0.5, 0], ["Sr", "1f", 0.5, 0, 0.5], ["Sr", "1g", 0, 0.5, 0.5], ["Sr", "1h", 0.5, 0.5, 0.5], ["Mo", "4u", 0.251, 0.2513, 0.2529], ["Mo", "4u", 0.2507, 0.2512, 0.747], ["O", "4u", 0.0003, 0.2632, 0.7501], ["O", "4u", 0.2382, 0.0045, 0.7313], ["O", "4u", 0.2433, 0.2653, 0.496], ["O", "4u", 0.2577, 0.2449, 0.0052], ["O", "4u", 0.2686, 0.4953, 0.7575], ["O", "4u", 0.4998, 0.2376, 0.2622]], "relaxed_in": "r²SCAN+U (U = 2.7 eV on Mo)", "starting_structure": "a guess, made by putting other elements into another crystal's structure, and relaxing or resizing it with learned potentials"}, "values": {"band_gap_eV": 1.05, "gap_type": null, "least_direct_gap_eV": null, "sizes_of_the_largest_moments_within_atomic_spheres_μB": {"Mo": 0.95}}, "ground_state": {"method": "r²SCAN+U", "program": "dft", "energy_above_hull_meV_per_atom": 7, "band_gap_eV": 0.88, "magnetic_order": "antiferromagnetic"}, "notes_on_the_results": {"notes": ["HSE06 can hold up moments and open a false gap in a compound of a 4d or 5d metal that is really a metal, as many ruthenates and molybdates are.", "The remaining notes are on the crystal's structure and ground state.", "The crystal's structure is within 0.1 Å of space group Pmmm.", "The crystal's relaxation began in space group P4/mmm with 40 atoms in the primitive cell, and didn't keep that symmetry."]}, "run_times": {"this_property": ["HSE06 single point with band energies, 2 runs (40 atoms, 3×3×3 k-mesh, bands at 7 k-points, spin-polarised): 1.9 to 2.2 min each on 32 vCPUs (AMD EPYC).", "PBEsol+U single point, 2 runs (40 atoms, 8 k-points, spin-polarised): 26 to 63 s each on 4 vCPUs.", "PBEsol+U search for the lowest filling of the orbitals (40 atoms, 8 k-points, spin-polarised, light settings): 3.9 min on 4 vCPUs (AMD EPYC).", "Together these used 2.5 vCPU-hours."]}}